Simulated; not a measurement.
{"formula": "LaAu5Ga2Sn", "space_group": "P4/mmm", "property": "band gap", "method": {"name": "HSE06, without phonons or spin–orbit coupling", "program": "dft", "known_error": "In our tests HSE06 closed several narrow gaps, of up to 0.3 eV, and an optical one of 0.75 eV. A zero can also be false where the real crystal has a lower symmetry."}, "structure": {"cell": {"a": 4.543, "c": 8.788}, "sites": [["La", "1a", 0, 0, 0], ["Au", "1d", 0.5, 0.5, 0.5], ["Au", "4i", 0, 0.5, 0.2797], ["Ga", "2h", 0.5, 0.5, 0.1421], ["Sn", "1b", 0, 0, 0.5]], "relaxed_in": "r²SCAN", "starting_structure": "a calculated one from the Alexandria database"}, "values": {"band_gap_eV": 0.0, "band_gap_with_spin_orbit_eV": null}, "ground_state": {"method": "r²SCAN", "program": "dft", "energy_above_hull_meV_per_atom": 38, "band_gap_eV": 0.0, "band_gap_with_spin_orbit_eV": 0.0, "magnetic_order": "none"}, "notes_on_the_results": {"notes": ["HSE06 with spin–orbit coupling wasn't run, since so plain a metal would have no gap with it either."]}, "run_times": {"this_property": ["HSE06 single point with band energies (9 atoms, 72 k-points, bands at 5 k-points): 20 s on 16 vCPUs (AMD EPYC)."]}}